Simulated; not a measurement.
{"material": "amorphous Zr₅₃Ta₃₅Y₁₂ oxide", "nominal_atomic_percent": {"O": 67.9, "Ta": 11.24, "Y": 3.85, "Zr": 17.01}, "how_its_cells_were_made": "The learned potential PET-MAD-S 1.6 cooled 6 melts of about 100 atoms (starting temperature 3800 to 4500 K) at 83 to 99 K/ps, with its pressure corrected to DFT's, to 45% of their starting temperature, and then to 300 K in a few ps. VASP, in r²SCAN+rVV10 without spin, then relaxed each glass's atoms and volume at 0 K. Springs kept the hot anions from pairing. So fast a quench leaves more disorder than a real glass has, and the composition may really crystallise or unmix.", "cell": "Number 3 of 6. One cell's values scatter about the glass's.", "atoms_in_the_cell": {"O": 70, "Ta": 12, "Y": 4, "Zr": 17}, "structure": {"method": "A learned potential's quench, last relaxed in r²SCAN+rVV10 by our DFT code.", "cubic_cell_side_angstrom": 11.062, "positions_angstrom": {"O": [[0.49, 9.51, 9.51], [7.08, 1.94, 3.44], [5.13, 6.23, 10.0], [9.48, 9.02, 0.07], [0.85, 3.87, 10.9], [9.36, 6.82, 2.55], [0.83, 4.68, 8.24], [8.98, 6.69, 5.15], [9.25, 11.02, 7.74], [5.99, 10.35, 3.78], [3.38, 10.31, 4.52], [3.85, 4.45, 0.0], [3.67, 9.04, 10.12], [3.26, 5.33, 8.47], [4.46, 7.26, 1.02], [0.4, 2.12, 8.88], [5.49, 2.92, 1.23], [7.84, 1.57, 0.62], [4.68, 1.65, 4.71], [3.19, 2.4, 2.6], [9.79, 7.29, 8.55], [1.3, 6.72, 9.49], [2.71, 0.69, 0.65], [8.29, 9.49, 2.28], [2.48, 8.31, 7.37], [10.06, 0.77, 10.24], [2.48, 2.56, 6.94], [1.22, 7.31, 3.2], [6.25, 9.18, 0.59], [6.28, 4.54, 4.58], [2.46, 0.06, 8.9], [7.79, 8.54, 6.93], [0.34, 7.08, 6.0], [3.01, 9.36, 1.73], [9.22, 4.29, 3.79], [9.36, 3.07, 7.07], [2.76, 2.86, 9.68], [6.84, 6.99, 2.24], [1.16, 4.39, 2.86], [1.12, 8.24, 0.54], [0.99, 1.58, 4.15], [2.75, 6.33, 5.6], [7.29, 6.97, 10.83], [6.62, 4.21, 10.14], [10.21, 2.53, 1.22], [0.79, 10.01, 3.99], [3.72, 7.49, 3.51], [0.19, 9.71, 6.59], [9.32, 9.71, 4.92], [0.48, 10.71, 1.25], [7.11, 6.14, 8.04], [6.24, 7.25, 4.79], [0.86, 4.21, 5.42], [4.72, 5.07, 2.63], [4.94, 1.44, 10.23], [4.92, 9.06, 6.27], [7.38, 4.45, 1.96], [5.07, 6.03, 6.69], [9.22, 4.0, 9.85], [7.38, 1.73, 8.87], [3.63, 3.98, 4.65], [5.55, 8.45, 8.56], [9.27, 1.15, 5.18], [6.87, 0.35, 5.87], [4.38, 0.32, 7.23], [2.13, 5.97, 0.72], [0.48, 1.08, 6.62], [5.03, 3.04, 7.99], [9.33, 0.77, 2.77], [9.75, 6.55, 0.01]], "Ta": [[5.34, 8.07, 10.48], [10.85, 0.0, 5.18], [8.43, 7.82, 1.31], [6.64, 2.28, 10.45], [1.95, 3.28, 4.02], [2.45, 7.45, 1.81], [10.45, 2.75, 10.45], [6.2, 7.66, 6.72], [2.17, 4.96, 10.12], [4.97, 11.03, 5.33], [10.89, 7.79, 10.15], [3.52, 1.89, 8.22]], "Y": [[2.12, 8.47, 5.01], [2.17, 0.2, 2.8], [10.89, 5.79, 4.08], [5.4, 8.64, 2.64]], "Zr": [[8.21, 1.43, 7.03], [7.94, 11.0, 3.98], [3.77, 9.56, 8.08], [9.67, 8.21, 6.34], [3.64, 2.44, 0.51], [0.28, 3.14, 7.05], [5.29, 4.98, 8.41], [7.71, 5.79, 3.78], [8.45, 5.86, 9.51], [5.66, 5.26, 0.89], [4.45, 5.85, 4.63], [2.01, 10.08, 10.94], [5.34, 3.11, 3.41], [9.62, 10.95, 0.98], [0.03, 0.12, 8.41], [8.64, 2.86, 2.5], [1.73, 6.29, 7.31]]}}, "density": {"method": "The volume that VASP's r²SCAN+rVV10 gave after the learned potential's quench.", "known_error": "It was 4% from the measured density (root mean square) in 45 oxide glasses and dense films.", "g_per_cm3": 6.38}, "thermal_conductivity": {"method": "Calculated by the harmonic theory of Allen and Feldman, in r²SCAN+rVV10 without spin, by our plane-wave PAW DFT code. That relaxed the cell's atoms again at its volume, to 0.003 eV/Å, and found its force constants by perturbation theory, at 500 eV and Γ. They were interpolated to 4×4×4 wavevectors, with the long-ranged forces of the Born charges. A mode's diffusivity sums its couplings to the others by the heat flux, and we gave that sum's delta function a Gaussian's standard deviation of 1.1 meV, which is four spacings of the lower half of the modes. The modes have Bose–Einstein statistics, and the structure is frozen at every temperature. Anharmonicity, the long free paths of sound waves, any electrons' heat and a film's interfaces are left out.", "known_error": "It usually reads low, and it failed its check on films. For about 55 bulk oxide glasses at room temperature, it gave a median 0.8 of the measured value, and 0.65 to 1.1 for eight in ten. About a quarter of those were measured as diffusivities, which we multiplied by our own heat capacities. For 19 oxide and nitride films the median was 0.8 too, but that range was 0.5 to 1.6, and it predicted the changes between one laboratory's films no better than assuming none. In–Zn and In–Ga–Zn oxides read 0.45 to 0.75, and no oxide of Hf or Zr could be checked. Other temperatures are nearly unchecked, and the cold values can be much lower still, as Si₃N₄'s was at 100 K.", "at_300_k_w_per_m_k": 0.838, "along_x_y_and_z_at_300_k_w_per_m_k": [0.82, 0.814, 0.881], "by_temperature_w_per_m_k": {"100 K": 0.401, "150 K": 0.566, "200 K": 0.688, "250 K": 0.775, "300 K": 0.838, "400 K": 0.918, "500 K": 0.962, "600 K": 0.989}}, "dielectric_response": {"method": "Perturbation theory in r²SCAN+rVV10 by our DFT code, on a shifted 2×2×2 mesh, with the ions' part from the harmonic modes at Γ. One soft mode can dominate that part in a cell.", "known_error": "These weren't themselves checked against measurements. In 356 oxide cells both constants were a median 2% above those of a method in VASP, whose static constant erred by about 25% against measured oxides. That one was 1.6 to 1.8 times too high for five of nine films with much La or Zr, and only 0.4 to 0.6 of the four highest measured constants, those of Nb₂O₅, SrTa₂O₆, LaLuO₃ and a bismuth borate.", "electronic_dielectric_constant": 4.39, "static_dielectric_constant": 19.8, "mean_born_charges_e": {"O": -2.49, "Ta": 5.85, "Y": 4.02, "Zr": 5.16}}, "run_times": ["r²SCAN+rVV10 relaxation, perturbation theory with a field and Allen–Feldman sums in our DFT code (103 atoms): 608 s on 16 vCPUs (AMD EPYC)."]}